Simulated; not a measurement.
{"formula": "NaAm3TaO6", "space_group": "R-3c", "property": "Bader charges", "method": {"name": "r²SCAN, with Bader's analysis of the density", "program": "our DFT code", "known_error": "In our tests on over 100 crystals, our DFT code's and VASP's mean charges of an element differed by 0.01 e in the median, and by about 0.3 e at most, in perchlorates, where our DFT code's match a calculation with all the electrons."}, "notes": ["A Bader charge is not an oxidation state: in a salt it's usually smaller, and in an alloy it also counts how the atoms share the space.", "Our own script averages the atoms' charges, and gives any maximum of the density on a bond between two like atoms of a non-metal or metalloid to those atoms.", "The values leave out spin–orbit coupling.", "The remaining notes are on the crystal's structure and ground state.", "Nearly all the compounds of Am from which the hull is built are copies of like elements' compounds, so a missing competing phase is likelier than usual.", "A partly filled 5f shell has several states in r²SCAN, and a calculation can end in one that is up to 0.1 eV per atom above the lowest, with another gap and another ranking of the magnetic orders. In our tests against measurement, r²SCAN bound trivalent americium too weakly, by about 0.8 eV for each Am atom, and tetravalent by 0.4. So it can make americium divalent where it really isn't.", "The ground state's moments on americium are the spins alone, without the orbital moments that spin–orbit coupling brings. In trivalent americium, the usual kind, the orbital moment cancels the spin, so americium may really have no moment.", "r²SCAN puts the filled 5f levels of americium too high and the empty ones too low, so the real gap may be much wider than r²SCAN's, as it was by 1.5 to 2 eV in our tests of three dioxides.", "The ground state's two gaps alone don't show whether spin–orbit coupling has inverted the bands.", "With spin–orbit coupling a gap in r²SCAN is usually too narrow, unless the bands are inverted, so it needn't be nearer the real one than the gap without.", "r²SCAN can choose the wrong magnetic order, or give one to a crystal that really has none."], "caution": "The crystal's structure or ground state is in some doubt; see the notes after the results.", "structure": {"cell": {"a": 9.647, "c": 11.571}, "sites": [["Na", "6a", 0, 0, 0.25], ["Am", "18e", 0.3505, 0, 0.25], ["Ta", "6b", 0, 0, 0], ["O", "36f", 0.0214, 0.1799, 0.3984]], "relaxed_in": "r²SCAN", "starting_structure": "a guess, made by putting other elements into another crystal's structure, with its cell estimated from like compounds, by learned potentials and a fit to DFT's volumes"}, "values": {"mean_charges_e": {"Na": 0.85, "Am": 1.58, "Ta": 2.75, "O": -1.39}, "mean_basin_volumes_Å3": {"Na": 7.6, "Am": 20.2, "Ta": 9.2, "O": 13.0}}, "ground_state": {"method": "r²SCAN", "program": "our DFT code", "energy_above_hull_meV_per_atom": 12, "magnetic_order": "antiferromagnetic"}, "notes_on_the_results": {"notes": ["The remaining notes are on the crystal's structure and ground state.", "In its magnetic order, a distortion strains the crystal by up to 0.2% and shifts atoms by up to 0.01 Å, which is averaged out in the structure that is given."]}, "run_times": {"this_property": ["Our DFT code, r²SCAN single point with Bader charges (22 atoms, 128 k-points, spin-polarised): 2.0 min on 16 vCPUs (Intel Xeon)."]}}